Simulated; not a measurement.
{"material": "amorphous Ta₀.₈Si₀.₂O₂.₄ on 4H-SiC", "family": "amorphous insulators on GaN and silicon carbide", "design": {"channel": "4H-SiC", "host": "Ta", "guest": "Si", "share": 0.2, "nitrogen": 0}, "what": "one cell of amorphous Ta₀.₈Si₀.₂O₂.₄", "formula": "Ta24O72Si6", "method": "Quenched from the melt with the learned potential PET-MAD, which also gave the vibrations, and relaxed with its cell in r²SCAN (our DFT code). The gap with vibrations is from one snapshot, so its difference from the gap at rest is noisy. A gap is at Γ. It passes over one filled level for every 20 anions, and up to as many empty ones that are spread over fewer than ten atoms. The optical permittivity is from r²SCAN in VASP.", "check_against_measurements": {"summary": "Barriers for holes were compared with 18 photoemission values from three groups, mostly of simple oxides on GaN. A change of insulator within one group's values was 0.63 eV off, against 1.03 eV for predicting no change, but among the metal oxides alone it was hardly better than predicting no change. Barriers for electrons failed the same check (1.6 eV off, no better than no change), and oxynitrides, the interface's own dipole and the other properties are unchecked.", "properties": {"barrier for holes": {"bar": "missed, with an error in a change of 0.63 eV, where 0.5 was allowed and predicting no change gives 1.03", "least_change_taken_as_resolved": "0.65 eV"}}, "failed": {"barrier for electrons": "an error in a change of 1.63 eV, against a bar of 0.50 and 1.60 for predicting no change"}}, "known_limit": "Against 12 measured cases on GaN and SiC, ten of this method's conduction edges were within about 0.8 eV, as often high as low. MgO's was about 3 eV too low, and that of an oxide of Al and Ti 1.5 eV too high. So a change in the barrier for electrons between insulators was no better than predicting none.", "caveats": ["By our own rule, a cell is partly crystallised if its cations' strongest Bragg peak is over half a perfect crystal's. Glassy ones have 0.15 to 0.4 of it, and some lie between.", "The hybrid's gaps of these glasses can miss those of real films by about 2 eV either way. Silica's is 9.9 eV against a measured 8.9 (Afanas'ev and Stesmans, 2000), and MgO's barriers on GaN are 2.3 eV for holes and 0.1 for electrons, against a measured 1.2 and 2.8 (Supardan and colleagues, 2019)."], "quench_ps": 13.8, "partly_crystallised": false, "density_g_cm3": 5.766, "optical_permittivity_zz": 3.386, "gap_ev": {"r2scan": 4.142, "hse06": 5.065, "dielectric_dependent_pbe0": 6.264, "dielectric_dependent_pbe0_with_vibrations": 6.015}, "cations": {"Si": {"anions_around": 4.0, "median_bond_angstrom": 1.626}, "Ta": {"anions_around": 5.292, "median_bond_angstrom": 1.934}}, "largest_force_left_ev_angstrom": 0.061, "structure_from_learned_potential": {"lattice_angstrom": [[11.814, 0.0, 0.0], [0.0, 11.814, 0.0], [0.0, 0.0, 11.814]], "sites_fractional": [["Si", 0.9481, 0.2657, 0.4583], ["Ta", 0.833, 0.6996, 0.1221], ["O", 0.328, 0.783, 0.4328], ["O", 0.8586, 0.1554, 0.0077], ["Ta", 0.9554, 0.1944, 0.119], ["O", 0.9329, 0.5547, 0.5476], ["O", 0.1458, 0.0262, 0.8219], ["Ta", 0.8783, 0.0015, 0.3669], ["O", 0.9413, 0.1003, 0.238], ["O", 0.8287, 0.3641, 0.782], ["Si", 0.9289, 0.4728, 0.1982], ["O", 0.5829, 0.5695, 0.0049], ["O", 0.6693, 0.7216, 0.4078], ["O", 0.544, 0.1158, 0.9305], ["Ta", 0.2038, 0.0908, 0.9599], ["Ta", 0.8606, 0.4996, 0.6776], ["O", 0.6126, 0.7707, 0.8537], ["O", 0.3773, 0.6864, 0.6665], ["O", 0.1932, 0.5031, 0.3041], ["O", 0.5308, 0.3611, 0.1406], ["Ta", 0.9599, 0.6503, 0.4073], ["O", 0.9904, 0.9719, 0.6655], ["O", 0.7631, 0.9265, 0.461], ["O", 0.2031, 0.6733, 0.1366], ["O", 0.6578, 0.2073, 0.0718], ["O", 0.3921, 0.191, 0.607], ["O", 0.1286, 0.6964, 0.6816], ["O", 0.9163, 0.3393, 0.1693], ["Si", 0.6874, 0.9205, 0.1466], ["O", 0.5715, 0.8334, 0.5677], ["Ta", 0.2098, 0.3458, 0.3326], ["Ta", 0.4504, 0.536, 0.6552], ["O", 0.149, 0.8589, 0.5402], ["Ta", 0.0239, 0.8211, 0.6248], ["Ta", 0.0538, 0.6628, 0.813], ["O", 0.2054, 0.3313, 0.1782], ["O", 0.2084, 0.4606, 0.9745], ["O", 0.4504, 0.1498, 0.1943], ["O", 0.2083, 0.0188, 0.4132], ["Ta", 0.1974, 0.5139, 0.1401], ["Ta", 0.6673, 0.6371, 0.8709], ["O", 0.6621, 0.4912, 0.4032], ["O", 0.5592, 0.5484, 0.7607], ["O", 0.777, 0.6118, 0.7464], ["Ta", 0.2877, 0.0857, 0.5398], ["O", 0.1852, 0.9389, 0.0197], ["O", 0.7501, 0.1327, 0.8058], ["O", 0.8172, 0.5409, 0.1556], ["O", 0.2158, 0.2391, 0.8622], ["O", 0.9644, 0.784, 0.0765], ["Ta", 0.1237, 0.8024, 0.0787], ["O", 0.7285, 0.4467, 0.6021], ["Ta", 0.7008, 0.1044, 0.9551], ["Ta", 0.7033, 0.3499, 0.4763], ["O", 0.556, 0.915, 0.3737], ["O", 0.8826, 0.715, 0.2832], ["Ta", 0.8383, 0.2296, 0.7086], ["O", 0.0015, 0.9176, 0.3805], ["O", 0.3335, 0.4611, 0.7463], ["Ta", 0.4579, 0.0081, 0.2838], ["O", 0.1019, 0.7047, 0.3902], ["O", 0.0972, 0.1632, 0.054], ["O", 0.4239, 0.1035, 0.4143], ["O", 0.9788, 0.1652, 0.7597], ["O", 0.3573, 0.9457, 0.5991], ["O", 0.1377, 0.7121, 0.9367], ["O", 0.4991, 0.6181, 0.5053], ["Si", 0.6483, 0.8516, 0.4525], ["O", 0.9541, 0.7755, 0.7784], ["Ta", 0.4304, 0.2754, 0.47], ["O", 0.3326, 0.9229, 0.2704], ["O", 0.775, 0.9654, 0.2407], ["O", 0.9903, 0.5202, 0.788], ["O", 0.3452, 0.123, 0.0087], ["O", 0.7006, 0.7823, 0.1447], ["O", 0.7317, 0.2275, 0.5881], ["O", 0.1301, 0.8597, 0.2256], ["O", 0.363, 0.524, 0.119], ["O", 0.2604, 0.2345, 0.4508], ["O", 0.9189, 0.7648, 0.5265], ["Ta", 0.2929, 0.3731, 0.8772], ["Si", 0.591, 0.6075, 0.3996], ["Si", 0.068, 0.0719, 0.7189], ["O", 0.9201, 0.1294, 0.4585], ["O", 0.9406, 0.3105, 0.5887], ["O", 0.9539, 0.5062, 0.3274], ["O", 0.4736, 0.4007, 0.5694], ["O", 0.5386, 0.6009, 0.2703], ["O", 0.5595, 0.9613, 0.1605], ["O", 0.0598, 0.301, 0.3867], ["Ta", 0.5151, 0.5144, 0.1363], ["Ta", 0.4923, 0.2131, 0.0567], ["O", 0.1583, 0.1159, 0.6264], ["O", 0.3715, 0.3754, 0.3562], ["Ta", 0.1891, 0.865, 0.3756], ["O", 0.421, 0.3296, 0.9534], ["Ta", 0.4138, 0.8011, 0.5626], ["O", 0.7261, 0.9618, 0.0192], ["O", 0.0353, 0.5151, 0.1209], ["O", 0.797, 0.6638, 0.9691], ["O", 0.8346, 0.3186, 0.3945], ["O", 0.5816, 0.2659, 0.4144]]}, "structure_after_r2scan": {"lattice_angstrom": [[11.864, -0.344, 0.165], [-0.344, 11.772, -0.062], [0.165, -0.062, 11.689]], "sites_fractional": [["Si", 0.9416, 0.2792, 0.4614], ["Ta", 0.8403, 0.6996, 0.1285], ["O", 0.3179, 0.7828, 0.4397], ["O", 0.8494, 0.1402, 0.0071], ["Ta", 0.9495, 0.1886, 0.1123], ["O", 0.9482, 0.5355, 0.5437], ["O", 0.118, 0.026, 0.8222], ["Ta", 0.8781, 0.0049, 0.3719], ["O", 0.9374, 0.1051, 0.2412], ["O", 0.8142, 0.3417, 0.7855], ["Si", 0.9394, 0.469, 0.1821], ["O", 0.6111, 0.5609, 0.9962], ["O", 0.6676, 0.7436, 0.399], ["O", 0.5315, 0.0775, 0.9484], ["Ta", 0.1963, 0.0935, 0.9512], ["Ta", 0.8815, 0.4729, 0.6782], ["O", 0.6516, 0.7751, 0.8611], ["O", 0.3883, 0.6912, 0.6549], ["O", 0.203, 0.5181, 0.2931], ["O", 0.5174, 0.3549, 0.1382], ["Ta", 0.9496, 0.6363, 0.4113], ["O", 0.9776, 0.9805, 0.6447], ["O", 0.749, 0.948, 0.4696], ["O", 0.2163, 0.6767, 0.1028], ["O", 0.6541, 0.2256, 0.0315], ["O", 0.3807, 0.2167, 0.6059], ["O", 0.0624, 0.6937, 0.6964], ["O", 0.9149, 0.3339, 0.1588], ["Si", 0.6919, 0.9028, 0.1564], ["O", 0.5788, 0.8268, 0.594], ["Ta", 0.2132, 0.3607, 0.34], ["Ta", 0.4685, 0.5473, 0.6444], ["O", 0.1328, 0.85, 0.5505], ["Ta", 0.9913, 0.8184, 0.6291], ["Ta", 0.9724, 0.671, 0.8344], ["O", 0.2225, 0.3341, 0.1872], ["O", 0.2381, 0.4478, 0.9715], ["O", 0.4696, 0.1317, 0.1885], ["O", 0.2071, 0.0136, 0.421], ["Ta", 0.2145, 0.5191, 0.1302], ["Ta", 0.6908, 0.6378, 0.8637], ["O", 0.6959, 0.5156, 0.4129], ["O", 0.5762, 0.5725, 0.7495], ["O", 0.8126, 0.6074, 0.7484], ["Ta", 0.2859, 0.0917, 0.5396], ["O", 0.1869, 0.94, 0.0149], ["O", 0.7331, 0.1047, 0.7958], ["O", 0.8352, 0.5361, 0.1353], ["O", 0.226, 0.2307, 0.8478], ["O", 0.9628, 0.8035, 0.099], ["Ta", 0.1251, 0.8038, 0.0784], ["O", 0.7332, 0.4496, 0.6173], ["Ta", 0.6904, 0.0915, 0.9513], ["Ta", 0.6947, 0.3634, 0.485], ["O", 0.5211, 0.905, 0.4207], ["O", 0.8705, 0.7005, 0.2874], ["Ta", 0.8222, 0.212, 0.7043], ["O", 0.9931, 0.9189, 0.3874], ["O", 0.3529, 0.4585, 0.7303], ["Ta", 0.4599, 0.0053, 0.2961], ["O", 0.0908, 0.6987, 0.395], ["O", 0.0925, 0.1649, 0.0457], ["O", 0.4292, 0.1109, 0.4216], ["O", 0.9679, 0.1676, 0.7523], ["O", 0.3561, 0.958, 0.6047], ["O", 0.0813, 0.7154, 0.9397], ["O", 0.5092, 0.6153, 0.4918], ["Si", 0.6409, 0.8586, 0.4712], ["O", 0.9182, 0.8109, 0.7816], ["Ta", 0.4323, 0.2891, 0.466], ["O", 0.333, 0.9242, 0.2746], ["O", 0.7872, 0.944, 0.2447], ["O", 0.9842, 0.5085, 0.7995], ["O", 0.3346, 0.135, 0.0112], ["O", 0.7013, 0.7657, 0.1347], ["O", 0.7186, 0.2304, 0.5849], ["O", 0.1366, 0.842, 0.2333], ["O", 0.3824, 0.5404, 0.1154], ["O", 0.2664, 0.2308, 0.4295], ["O", 0.8929, 0.748, 0.525], ["Ta", 0.3119, 0.3662, 0.8617], ["Si", 0.6101, 0.6145, 0.394], ["Si", 0.0543, 0.0741, 0.7128], ["O", 0.9177, 0.1411, 0.463], ["O", 0.9334, 0.3196, 0.5971], ["O", 0.958, 0.5026, 0.3133], ["O", 0.5136, 0.4051, 0.5654], ["O", 0.567, 0.5878, 0.2638], ["O", 0.5689, 0.9313, 0.2011], ["O", 0.0608, 0.3192, 0.3989], ["Ta", 0.529, 0.5098, 0.1278], ["Ta", 0.4881, 0.2058, 0.0478], ["O", 0.1584, 0.122, 0.6296], ["O", 0.366, 0.4111, 0.39], ["Ta", 0.1831, 0.8547, 0.3911], ["O", 0.4393, 0.3214, 0.9296], ["Ta", 0.4174, 0.8191, 0.5595], ["O", 0.7141, 0.9581, 0.0311], ["O", 0.0542, 0.5027, 0.1084], ["O", 0.8357, 0.6645, 0.9567], ["O", 0.8303, 0.33, 0.4046], ["O", 0.5798, 0.2838, 0.3966]]}, "run_times": ["r²SCAN and HSE06 on the channel's crystal in our DFT code (8 atoms): 8 s on 16 vCPUs (Intel Xeon).", "melt, quench and vibrations of the glass with PET-MAD, 6 runs (102 atoms): 1,055 to 2,287 s each on 4 vCPUs (AMD EPYC, Intel Xeon).", "r²SCAN relaxation of the glass in our DFT code, 6 runs (102 atoms): 179 to 364 s each on 16 vCPUs (AMD EPYC, Intel Xeon).", "levels of the glass in our DFT code, once with HSE06 and twice with dielectric-dependent PBE0, 6 runs (102 atoms): 189 to 661 s each on 16 vCPUs (AMD EPYC, Intel Xeon).", "melt and quench of the insulator on the channel with PET-MAD, 10 runs (282 atoms): 726 to 1,433 s each on 16 vCPUs (AMD EPYC, Intel Xeon).", "r²SCAN relaxation of the stack in our DFT code, 10 runs (378 atoms): 248 to 568 s each on 16 vCPUs (AMD EPYC, Intel Xeon)."]}